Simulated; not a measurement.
{"formula": "Fe5Al8", "space_group": "I-43m", "property": "dilute substitutional solute", "of": {"solute": "Mn"}, "method": {"name": "r²SCAN supercell, relaxed in a fixed cell and corrected for its strain", "program": "dft", "known_error": "In pure non-magnetic metals, plain r²SCAN missed 22 measured heats of solution by 0.13 eV on average and up to 0.5, 32 changes of volume by 0.6 Å³ and up to 3.8, with transition metals' the worst, and 18 bindings with a vacancy by 0.07 eV and up to 0.2, and all three heats at saturation were 0.3 to 0.7 eV too high; no compound was checked; no magnet was checked in this functional."}, "notes": ["One atom of Mn took the place of one of Fe or Al in an antiferromagnetic supercell of 104 atoms that repeats every 12.5 Å, and the atoms were relaxed in the fixed cell. Each of four unlike sites was calculated.", "An element's sites are numbered in the order in which the structure lists them.", "The remaining notes are on the crystal's structure and ground state.", "r²SCAN puts the magnetic metals Cr, Fe and Co too low in energy beside many of their compounds, so one that has been made can seem unstable, most of all where that element is among its competing phases.", "r²SCAN can give a metal moments that are too large, or that the real one lacks, and can choose the wrong order."], "values": {"replaces": "Fe", "site": ["Fe", "12e", 0.3593, 0, 0], "heat_of_solution_from_its_element_eV": -0.52, "chemical_potential_of_the_replaced_atom_for_that_heat_from_its_element_eV": -0.25, "heat_of_solution_at_saturation_eV": -0.11, "change_of_volume_Å3_per_solute_atom": 2.1, "solute_moment_μB": 3.0}, "structure": {"cell": {"a": 8.81}, "sites": [["Fe", "8c", 0.1688, 0.1688, 0.1688], ["Fe", "12e", 0.3593, 0, 0], ["Al", "8c", 0.3944, 0.3944, 0.3944], ["Al", "24g", 0.1893, 0.1893, 0.4621]], "relaxed_in": "r²SCAN", "starting_structure": "a calculated one from the Materials Project"}, "ground_state": {"method": "r²SCAN", "program": "dft", "energy_above_hull_meV_per_atom": 44, "magnetic_order": "antiferromagnetic"}, "notes_on_the_results": {"notes": ["Its heat of solution on Fe2 is −0.52 eV, counted from antiferromagnetic δ-Mn (space group Im-3m, lower in r²SCAN than its usual form), so dissolving it gives off heat. By these energies the host lies above a mixture of other phases, and so can't grow in equilibrium. The conditions that those would set stand in for its growth, with a chemical potential, counted from the element at 0 K, of −0.25 eV for Fe. The heat would be −0.44 eV on Fe1, −0.25 eV on Al1 and −0.18 eV on Al2. At saturation the heat on Fe2 is −0.11 eV, with chemical potentials, counted from the elements at 0 K, of −0.41 eV for Mn and −0.25 eV for Fe, in equilibrium with solid FeAl₂ (structure by analogy), solid Fe₃Al₄ (structure by analogy) and solid MnFeAl₂ from our own calculations. That heat depends on how stable solid FeAl₂, solid Fe₃Al₄ and solid MnFeAl₂ really are, for which only a predicted structure was used. With little or no cost even then, it may dissolve far beyond the dilute limit, or form a compound that isn't listed. The host lies 44 meV per atom above its competing phases of other formulas, and is taken as level with them for the chemical potentials, which is a convention: setting them by the host and some of those phases could move a heat by many times that much.", "With the Mn on Fe2, relaxing moves the nearest atoms: 3 Fe by 0.02 Å outwards on average; 10 Al by 0.01 Å outwards. The Mn stays on the site, and as nearest neighbours has 3 Fe at 2.54 to 2.69 Å and 10 Al at 2.54 to 2.84 Å. By the cell's stress and the host's bulk modulus, each atom of Mn would swell the crystal by 2.1 Å³, or 16% of a mean atom's volume. The Mn has a moment of 2.97 μB. A real solute's may fluctuate or be screened, which this calculation can't show, and its size and heat depend on it. The cell has a net moment of 0.48 μB, along the solute's.", "On Fe1 the Mn would change the volume by +1.9 Å³, has a moment of 2.62 μB, and has 9 Al at 2.54 to 2.61 Å and 3 Fe at 2.72 Å. On Al1 it would change the volume by +1.0 Å³, has a moment of 3.12 μB, and has 6 Al at 2.55 Å and 6 Fe at 2.61 Å. On Al2 it would change the volume by +0.5 Å³, has a moment of 3.41 μB, and has 5 Al at 2.52 to 2.57 Å and 6 Fe at 2.58 to 2.99 Å.", "No site between the atoms was calculated. Each cell was relaxed again after the Mn had been pushed 0.3 Å off its place, so that no symmetry could hold it. That gained no more than 0.02 eV. A lower form may still have been missed. Zero-point motion and the entropy of vibrations are left out."]}, "run_times": {"this_property": ["Choice of a supercell: 2 s on 16 vCPUs (AMD EPYC).", "r²SCAN single point (52 atoms, 250 k-points, spin-polarised): 65 s on 16 vCPUs (AMD EPYC).", "r²SCAN single point, 14 runs (spin-polarised): from 41 s (52 atoms, 250 k-points) to 9.3 min (104 atoms, 5×5×5 k-mesh) on 16 vCPUs (AMD EPYC), summing to 34 min.", "r²SCAN relaxation in a fixed cell, 12 runs (104 atoms, 16 k-points, spin-polarised): from 69 s (4 steps) to 4.0 min (6 steps) on 16 vCPUs (AMD EPYC), summing to 30 min.", "Together these used 17 vCPU-hours.", "Its runs, timed or not, include those on the perfect crystal, but not any shared ones behind its elements' energies and its competing phases."]}}